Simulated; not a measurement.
{"material": "amorphous Si₇₁Ca₂₉ oxynitride with 66% N", "nominal_atomic_percent": {"Ca": 12.69, "N": 37.12, "O": 19.13, "Si": 31.06}, "how_its_cells_were_made": "The learned potential PET-MAD-S 1.6 cooled 6 melts of about 100 atoms (starting temperature 3400 to 4100 K) at 74 to 91 K/ps, with its pressure corrected to DFT's, to 45% of their starting temperature, and then to 300 K in a few ps. VASP, in r²SCAN+rVV10 without spin, then relaxed each glass's atoms and volume at 0 K. Springs kept the hot anions from pairing. So fast a quench leaves more disorder than a real glass has, and the composition may really crystallise or unmix.", "cell": "Number 4 of 6. One cell's values scatter about the glass's.", "atoms_in_the_cell": {"Ca": 13, "N": 38, "O": 20, "Si": 32}, "structure": {"method": "A learned potential's quench, last relaxed in r²SCAN+rVV10 by our DFT code.", "cubic_cell_side_angstrom": 10.871, "positions_angstrom": {"Ca": [[10.12, 8.43, 4.69], [3.84, 6.23, 0.65], [4.65, 3.25, 3.15], [2.09, 9.28, 2.77], [1.86, 4.84, 6.43], [0.63, 7.3, 0.02], [0.26, 1.79, 8.1], [3.33, 10.04, 8.59], [8.52, 4.79, 8.55], [5.84, 8.79, 10.44], [5.78, 6.69, 7.16], [7.4, 0.68, 4.22], [9.59, 4.89, 2.19]], "N": [[5.37, 9.31, 7.09], [4.63, 0.75, 5.72], [10.16, 8.01, 8.63], [2.38, 2.84, 0.81], [7.52, 5.29, 6.32], [4.84, 1.46, 1.59], [0.06, 5.18, 8.29], [2.81, 9.42, 5.9], [7.65, 7.03, 9.69], [8.98, 4.19, 4.48], [0.64, 3.19, 5.47], [1.56, 7.4, 4.33], [6.5, 2.15, 7.78], [7.74, 0.03, 6.41], [10.85, 0.84, 1.69], [9.12, 10.0, 3.18], [1.84, 7.05, 7.22], [0.19, 10.79, 9.63], [7.45, 8.21, 1.56], [8.95, 10.31, 0.32], [8.67, 6.78, 3.83], [10.11, 6.56, 6.11], [4.53, 2.91, 9.49], [6.38, 2.79, 5.05], [3.88, 5.38, 7.9], [8.88, 2.67, 6.51], [2.69, 4.74, 4.18], [2.12, 3.32, 8.97], [0.21, 4.33, 0.08], [7.0, 3.92, 10.1], [1.76, 5.79, 1.79], [6.74, 1.11, 10.39], [0.69, 10.51, 4.36], [7.38, 5.69, 1.47], [7.59, 9.7, 8.95], [3.96, 2.95, 6.72], [0.86, 3.18, 2.67], [1.97, 0.9, 6.8]], "O": [[4.15, 9.63, 0.82], [2.16, 5.94, 9.81], [2.49, 0.5, 2.01], [7.77, 8.13, 7.14], [4.94, 9.23, 4.27], [4.04, 7.11, 5.47], [0.33, 9.76, 7.0], [8.82, 1.21, 8.75], [9.61, 1.59, 4.1], [0.59, 9.21, 1.09], [6.04, 6.83, 3.71], [3.2, 0.77, 10.33], [1.74, 8.7, 9.19], [4.14, 7.63, 9.29], [7.05, 2.87, 1.72], [3.66, 7.2, 2.85], [9.64, 6.74, 0.8], [7.03, 0.09, 2.0], [5.03, 4.54, 1.27], [2.81, 2.13, 4.34]], "Si": [[8.02, 1.43, 7.3], [8.43, 8.16, 8.69], [6.58, 4.27, 0.84], [2.27, 6.16, 3.37], [10.35, 0.29, 3.34], [6.43, 1.4, 1.19], [3.07, 2.43, 10.2], [3.14, 1.67, 5.91], [10.7, 10.48, 0.41], [3.81, 0.32, 1.0], [3.01, 6.68, 8.56], [1.36, 4.2, 1.3], [8.85, 5.84, 5.26], [8.21, 9.79, 1.8], [1.68, 3.37, 4.15], [1.37, 10.47, 5.91], [7.66, 3.76, 5.59], [9.93, 2.89, 5.11], [7.39, 6.9, 2.79], [2.44, 7.73, 5.74], [8.12, 6.93, 0.44], [1.41, 1.75, 1.79], [5.48, 2.17, 6.36], [8.12, 0.18, 9.87], [1.02, 4.62, 9.54], [6.22, 2.56, 9.46], [0.38, 9.41, 8.66], [7.01, 9.65, 7.26], [4.7, 7.62, 4.05], [0.02, 6.71, 7.55], [4.5, 9.91, 5.77], [3.74, 3.76, 8.22]]}}, "density": {"method": "The volume that VASP's r²SCAN+rVV10 gave after the learned potential's quench.", "known_error": "It was 4% from the measured density (root mean square) in 45 oxide glasses and dense films.", "g_per_cm3": 2.94}, "thermal_conductivity": {"method": "Calculated by the harmonic theory of Allen and Feldman, in r²SCAN+rVV10 without spin, by our plane-wave PAW DFT code. That relaxed the cell's atoms again at its volume, to 0.003 eV/Å, and found its force constants by perturbation theory, at 500 eV and Γ. They were interpolated to 4×4×4 wavevectors, with the long-ranged forces of the Born charges. A mode's diffusivity sums its couplings to the others by the heat flux, and we gave that sum's delta function a Gaussian's standard deviation of 1.5 meV, which is four spacings of the lower half of the modes. The modes have Bose–Einstein statistics, and the structure is frozen at every temperature. Anharmonicity, the long free paths of sound waves, any electrons' heat and a film's interfaces are left out.", "known_error": "It usually reads low, and it failed its check on films. For about 55 bulk oxide glasses at room temperature, it gave a median 0.8 of the measured value, and 0.65 to 1.1 for eight in ten. About a quarter of those were measured as diffusivities, which we multiplied by our own heat capacities. For 19 oxide and nitride films the median was 0.8 too, but that range was 0.5 to 1.6, and it predicted the changes between one laboratory's films no better than assuming none. In–Zn and In–Ga–Zn oxides read 0.45 to 0.75, and no oxide of Hf or Zr could be checked. Other temperatures are nearly unchecked, and the cold values can be much lower still, as Si₃N₄'s was at 100 K.", "at_300_k_w_per_m_k": 1.01, "along_x_y_and_z_at_300_k_w_per_m_k": [0.986, 1.04, 0.997], "by_temperature_w_per_m_k": {"100 K": 0.44, "150 K": 0.653, "200 K": 0.808, "250 K": 0.922, "300 K": 1.01, "400 K": 1.12, "500 K": 1.19, "600 K": 1.24}}, "dielectric_response": {"method": "Perturbation theory in r²SCAN+rVV10 by our DFT code, on a shifted 2×2×2 mesh, with the ions' part from the harmonic modes at Γ. One soft mode can dominate that part in a cell.", "known_error": "These weren't themselves checked against measurements. In 356 oxide cells both constants were a median 2% above those of a method in VASP, whose static constant erred by about 25% against measured oxides. That one was 1.6 to 1.8 times too high for five of nine films with much La or Zr, and only 0.4 to 0.6 of the four highest measured constants, those of Nb₂O₅, SrTa₂O₆, LaLuO₃ and a bismuth borate.", "electronic_dielectric_constant": 3.56, "static_dielectric_constant": 9.94, "mean_born_charges_e": {"Ca": 2.43, "N": -2.36, "O": -2.02, "Si": 3.07}}, "run_times": ["r²SCAN+rVV10 relaxation, perturbation theory with a field and Allen–Feldman sums in our DFT code (103 atoms): 405 s on 16 vCPUs (AMD EPYC)."]}